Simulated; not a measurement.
{"formula": "Ba5SiO4Cl6", "space_group": "C2/c", "property": "band gap", "method": {"name": "HSE06, without phonons or spin–orbit coupling, but for the values that name the coupling", "program": "dft"}, "structure": {"cell": {"a": 9.485, "b": 14.791, "c": 11.777, "beta": 104.7}, "sites": [["Ba", "4e", 0, 0.7019, 0.25], ["Ba", "8f", 0.0541, 0.1271, 0.4803], ["Ba", "8f", 0.1535, 0.4225, 0.1334], ["Si", "4e", 0, 0.9227, 0.25], ["O", "8f", 0.0786, 0.02, 0.8674], ["O", "8f", 0.1211, 0.1438, 0.7145], ["Cl", "4c", 0.25, 0.25, 0], ["Cl", "4e", 0, 0.2584, 0.25], ["Cl", "8f", 0.1314, 0.3499, 0.5498], ["Cl", "8f", 0.1771, 0.4713, 0.8674]], "relaxed_in": "r²SCAN", "starting_structure": "a measured one from the Crystallography Open Database"}, "values": {"band_gap_eV": 6.22, "gap_type": "direct", "valence_top_at": "Γ", "conduction_bottom_at": "Γ", "least_direct_gap_eV": 6.22, "band_gap_with_spin_orbit_eV": 6.23}, "ground_state": {"method": "r²SCAN", "program": "dft", "energy_above_hull_meV_per_atom": 0, "band_gap_eV": 5.36, "magnetic_order": "none"}, "notes_on_the_results": {"notes": ["The gap with spin–orbit coupling is HSE06's, plus the 0.01 eV that the coupling adds to the gap in r²SCAN on this structure."], "on_the_method": {"known_error": "In our tests on 19 crystals other than halides to which it gave over 6 eV, HSE06 missed the measured gap, mostly an edge of absorption, by 0.65 eV on average, and was usually too narrow."}}, "run_times": {"this_property": ["HSE06 single point with band energies (32 atoms, 8 k-points, bands at 3 k-points): 36 s on 32 vCPUs (AMD EPYC).", "r²SCAN+SOC single point with band energies (32 atoms, 12 k-points, with a search for the band edges over many further k-points): 64 s on 16 vCPUs (AMD EPYC).", "Together these used 36 vCPU-minutes.", "Of these, the runs added for a study of the band edges with spin–orbit coupling (methods run: r²SCAN+SOC) used 17 vCPU-minutes.", "A calculation may also rest on runs that weren't added for it."]}}